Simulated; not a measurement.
{"film": "amorphous In₂O₃", "defect": "one added F", "series": "Added F atoms in amorphous In₂O₃, from site to site", "method": "Plane-wave PAW DFT in our DFT code, at the one k-point (¼, ¼, ¼) and at the film's own fixed lattice. r²SCAN found the structures, with the middle of a smooth cutoff at 330 eV in the searches and then at 540 eV. HSE06, DD-PBE0 and HISS are single points at those structures, at 510 eV. DD-PBE0 has 1/ε∞ = 0.243 of exact exchange, by the film's calculated ε∞, and HISS is a double range-separated hybrid. An even number of electrons was relaxed without spin, and then tested for a lower magnetic state in r²SCAN, but not in the hybrids. \"HSE06, relaxed\" is no single point, but has each structure converged again in HSE06. At each charge DFT relaxed starting structures about the site. Where a first round of those gave a form of the wanted sort, with an even number of electrons, a learned potential proposed more. The lowest form of that sort was taken, which needn't be the lowest in the cell. Where hops were searched, it then settled, step by step, into any lower minimum that it reaches with its charge kept, either over less than 0.2 eV or, if that minimum is no hop away, by a way no higher than its lowest hop. The film wasn't annealed about it. Only the ion F⁻ was searched, between the film's atoms or in the place of an O that it pushes out. The first starts lay within about 3.5 Å of the chosen O, and were followed wherever they relaxed to. A formation energy has the Fermi level at the same method's conduction edge, counts F from ½F₂ at rest, and has Kumagai and Oba's correction for a charge's images. The edges are from a 2×2×2 mesh through Γ. Electrons that spread over more than a quarter of the atoms are the band's, and give no value. Atoms' charges and spins, lengths and harmonic wavenumbers are r²SCAN's, the last with all but the defect's own atoms held. A free energy adds the ideal gases, those atoms' modes and an O₂'s spin states, less the chosen O's three modes for each O of the film that those atoms include or replace, and no other change in the film's vibrations or edges. To see whether the glass itself had relaxed, each of r²SCAN's forms was undone and relaxed, which can miss a gain. A form one hop away wasn't, and may include one. It's the end of a hop that was recorded, and others may end lower. In, Ga and Zn count as bonded to O, F or N within 2.65, 2.35 and 2.5 Å, and to Cl within 0.35 more. Two anions are bonded within 2.1 Å, or 2.3 with Cl. A metal's count of O leaves out an added O₂. Its bond to O is broken or made if it passes that length by 0.15 Å on both sides. Coordinates are in Å from the middle of the defect's anions, or from the O that has most of a lone hole, as are a form's distances to the chosen site and to other forms. The film's change leaves out any atom that is added or taken out, with its bonds.", "film's_making": "The film is modelled by 7 cubic, periodic and stoichiometric cells of 180 atoms, with no surface and no hydrogen of their own. A learned potential cooled each from a melt, at 30 K/ps from 1,900 to 700 K, at no pressure. Most compositions were cooled more slowly, but those like this one then tend to crystallise. 5 more of this film's cells were dropped for beginning to crystallise. r²SCAN relaxed the cells to zero pressure, though a cube keeps a shear stress of about 1 GPa, and aged them: it put a vacancy (neutral, and +2) or a proton at each O, or a hydride beside each metal atom, relaxed, undid that and relaxed again, and kept any form that was over 0.04 eV lower with no O–O or metal–metal bond. A wider search can still find lower ones. A sputtered or ALD film isn't made so, and its structure may differ.", "known_errors": "At 30 sites of ten such defects in three compositions, r²SCAN's search was repeated with up to twice the starts and other random shakes. Of their 55 forms, 51 kept their energy within 0.05 eV. The other four differed by 0.3 to 0.5 eV (20 to 35% of r²SCAN's mean gap), two each way, so a search can miss a lower form. In cells four times as large, relaxed again in r²SCAN at the lower cutoff and with no new search, 55 formation energies moved by 0.13 eV, and 39 levels by 0.12 (root mean squares; both about 9% of that gap). Those of charged added O, of two holes and of two trapped electrons moved by up to 0.5. At the same structures, 16 r²SCAN levels differed in VASP by 0.04 eV, and 47 formation energies by 0.08 (root mean squares; 3 and 6% of that gap).", "lab_check": "No energy or level of this defect in an amorphous film was compared with a measurement, so those and their trends with composition are unchecked. In crystals, the enthalpies of making ZnF₂ and GaF₃ from their metals' oxides and F₂, with O₂ given off, were compared with measured ones, at 298 K and with r²SCAN's harmonic modes. HSE06's were 2.5% off (0.05 eV for each F; a root mean square), within our bar of 0.2 eV, r²SCAN's and DD-PBE0's 3%, and HISS's 6%. HSE06's gap of amorphous InGaZnO₄ is 21% under measured ones, and DD-PBE0's and HISS's are 8 to 9% over.", "cell": {"atoms": "In72 O108", "side_Å": 13.44, "film's_density_g/cm³": 6.77}, "site": "cell 4, site 116, an O that was chosen at random, apart from its cell's others", "cell's_gap_eV": {"r²SCAN": 0.99, "HSE06": 1.93, "DD-PBE0": 2.55, "HISS": 2.83, "HSE06, relaxed": 2.04}, "calculated_static_permittivity_in_the_correction": 15.9, "charges": [{"charge": "−1", "starting_structures": "54", "it_is": "a fluoride ion", "its_anions": [{"atom": "F", "its_metals_(and_how_many_O_each_has)": "In at 2.17 Å (4 O), In at 2.19 Å (5 O), In at 2.59 Å (5 O)", "Bader_charge_e": -0.8}], "from_the_chosen_site_Å": 7.04, "film's_change": {"furthest_move": "O by 0.99 Å", "move_over_0.5_Å": "2 O", "bonds_broken": "1 In–O", "bonds_made": "2 In–O"}, "atoms_within_3.5_Å_xyz": "F 0.00 0.00 0.00; In 0.98 -0.63 -1.83; In -0.63 1.94 0.79; In 1.49 -1.89 0.94; O 2.55 -0.44 -0.13; O -1.49 1.98 -1.17; O -2.60 -0.54 1.04; O 0.86 -2.57 -1.06; O -1.06 -0.71 -2.69; O -0.64 1.02 2.73; O 1.50 2.22 1.43; O -0.08 -2.17 2.25; In -2.81 0.44 -1.70; In -1.62 -0.84 2.97", "its_own_atoms'_wavenumbers_cm⁻¹": [391, 229, 215], "formation_energy_eV": {"r²SCAN": -2.67, "HSE06": -2.52, "DD-PBE0": -2.8, "HISS": -3.18, "HSE06, relaxed": -2.53}, "of_which_the_images'_correction_in_r²SCAN_eV": 0.07, "to_add_for_a_free_energy_eV": {"against": "1 bar of F₂", "100 °C": 0.32}}], "notes": ["At charge −1, this is the form into which it settled while its hops were searched, 0.04 eV under the first search's lowest in r²SCAN."], "note_on_the_runs": "A run of rough relaxations has up to four, with the time of all and the steps of the longest.", "run_times": ["rough r²SCAN relaxations of a search, in our DFT code, 18 runs (180 to 181 atoms): 100 to 1,922 s each on 4 vCPUs (AMD EPYC, Intel Xeon).", "relaxations with a learned potential, and not DFT (181 atoms): 6 s on one shared H100.", "r²SCAN relaxation and single point, in our DFT code, 3 runs (180 to 181 atoms): 276 to 797 s each on 8 vCPUs (Intel Xeon).", "single points in HSE06, DD-PBE0, HISS, with the search for lower states, in our DFT code, 2 runs (181 atoms): 48 to 72 s each on one H100.", "HSE06 relaxation and single point, in our DFT code (181 atoms): 24 s on one H100.", "r²SCAN force constants by finite differences, in our DFT code, 3 runs (180 to 181 atoms): 213 to 785 s each on 8 vCPUs (AMD EPYC, Intel Xeon).", "the molecule F₂ in each method, with its modes, in our DFT code (2 atoms): 136 s on 8 vCPUs (AMD EPYC).", "HSE06 relaxation and single point, in our DFT code (181 atoms): 440 s on 16 vCPUs (AMD EPYC).", "rough r²SCAN relaxations of a search, in our DFT code (180 atoms): 16 s on one H200.", "r²SCAN relaxation and single point, in our DFT code (180 atoms): 17 s on one H200.", "single points in HSE06, DD-PBE0, HISS, with the search for lower states, in our DFT code (180 atoms): 40 s on one H200.", "HSE06 relaxation and single point, in our DFT code (180 atoms): 30 s on one H200.", "single points in r²SCAN, HSE06, DD-PBE0, HISS, with the search for lower states, in our DFT code (180 atoms): 139 s on one H200.", "single points in HSE06, with the search for lower states, in our DFT code (180 atoms): 42 s on one H200."]}